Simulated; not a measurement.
{"material": "Pm-3m BaMoO₃(111) on I4/mmm VNi₃(112)", "family": "joints between two conductors", "design": {"substrate": "VNi3", "film": "BaMoO3", "fit": 1}, "method": "One abrupt interface between two stoichiometric slabs in vacuum, at 0 K, with the film strained to the substrate. Each crystal was relaxed beforehand in r²SCAN+rVV10 in VASP. The learned potential PET-MAD ranked its faces and endings, and with D3 chose the arrangement, and but for a ferromagnet set the film's thinning and inner displacements and each slab's far face, which DFT holds as they are. r²SCAN+rVV10 in our DFT code (PAW, 480 eV, dipole correction) relaxed up to 6 Å on each side of the interface, and the same atoms of each slab alone, for up to three pairs of endings. The values are those of the pair with the highest work of separation less what its two cuts cost in the potential.", "check_against_measurements": {"summary": "The works were compared with published values for 30 pairs. The 6 pairs of solid elements, whose values rest on estimated surface energies, were 0.27 J/m² off (root mean square), but the 24 of a metal on a carbide, nitride or boride, mostly measured as liquid drops and then raised by 28% (the median by which the solid metals' calculated surface energies exceed their liquids' measured surface tensions), were 1.3 J/m² too high on average, and their differences hardly beat predicting none (1.15 against 1.26 J/m²). The work functions of 41 faces, nearly all of elements, were 0.31 eV off, and 0.11 eV too low on average. Works between other compounds, and the distance, are unchecked. About a fifth of the library was added after this comparison: most of its magnets, ordered alloys and semimetals, every crystal of over 24 atoms, and those with Pr, Nd or a noble gas.", "properties": {"work of separation": {"bar": "missed, with an error in a change of 1.18 J/m², against a bar of 0.45 and 1.44 for predicting no change", "least_change_taken_as_resolved": "1.45 J/m²"}, "contact potential": {"bar": "missed, with an error in a change of 0.41 eV, against a bar of 0.30 and 0.82 for predicting no change", "least_change_taken_as_resolved": "0.45 eV"}}}, "warnings": ["Nothing tests whether the two crystals would react, or whether this interface could be grown. Other faces, endings or oxygen contents can give very different values."], "substrate": {"formula": "VNi3", "space_group": "I4/mmm", "lattice_lengths_A": [3.484, 3.484, 7.109], "face": "(112)", "cells_in_the_ending": 1, "outer_planes_before_relaxing": "VNi₃, VNi₃ at 2.0 Å", "bare_work_function_eV": 5.16}, "film": {"formula": "BaMoO3", "space_group": "Pm-3m", "lattice_lengths_A": [4.03, 4.03, 4.03], "face": "(111)", "cells_in_the_ending": 1, "outer_planes_before_relaxing": "Mo, BaO₃ at 1.2 Å, Mo at 2.3 Å", "bare_work_function_eV": 3.97}, "fit": "3 cells of BaMoO₃(111) on 4 of VNi₃(112), with [11-2] along [1-10], in 85.2 Å² and 171 atoms; the film is strained by +1.2% and −0.2% in the plane and −0.3% along its normal", "values": {"work_of_separation_J_per_m2": 3.14, "shortest_distance_across_A": 2.26, "contact_potential_eV": -1.2}, "standard_errors": {}, "definitions": {"work_of_separation_J_per_m2": "The energy to part the interface into two relaxed slabs, with the film still strained.", "shortest_distance_across_A": "The shortest distance between an atom of the substrate and one of the film.", "contact_potential_eV": "The film's work function less the substrate's, on the bare faces that join."}, "search": ["the learned potential PET-MAD, with D3's dispersion, relaxed 32 placings of 2 pairs of endings, and has a work of separation of 3.16 J/m² for this one", "VNi₃ ends, before relaxing and in one cell of its face, in VNi₃, VNi₃ at 2.0 Å", "BaMoO₃ ends, before relaxing and in one cell of its face, in Mo, BaO₃ at 1.2 Å, Mo at 2.3 Å"], "other_endings": [], "bonding": "shortest distance across 2.26 Å (Mo–Ni, the film's atom first); contacts within 1.17 times their covalent radii and 0.7 Å of both atoms' shortest: Mo–Ni 8.2 per nm² at 2.26–2.95 Å, Mo–V 3.5 per nm² at 2.31–2.69 Å, Ba–Ni 8.2 per nm² at 3.12–3.38 Å", "structure": {"cell_A": [[0.0, 9.854, 0.0], [-8.65, -4.927, 0.0], [0.0, 0.0, 35.84]], "symbols": "V Ni Ni Ni V Ni Ni Ni V Ni Ni Ni V Ni Ni Ni V Ni Ni Ni V Ni Ni Ni V Ni Ni Ni V Ni Ni Ni V Ni Ni Ni V Ni Ni Ni V Ni Ni Ni V Ni Ni Ni V Ni Ni Ni V Ni Ni Ni V Ni Ni Ni V Ni Ni Ni V Ni Ni Ni V Ni Ni Ni V Ni Ni Ni V Ni Ni Ni V Ni Ni Ni V Ni Ni Ni V Ni Ni Ni V Ni Ni Ni Ba O O O Mo Ba O O O Mo Ba O O O Mo Ba O O O Mo Ba O O O Mo Ba O O O Mo Ba O O O Mo Ba O O O Mo Ba O O O Mo Ba O O O Mo Ba O O O Mo Ba O O O Mo Ba O O O Mo Ba O O O Mo Ba O O O Mo", "substrate_atoms": 96, "positions_from_the_learned_potential_A": [[-2.67, 2.46, 6.8], [-2.69, 0.0, 6.72], [-0.53, 1.22, 6.74], [-0.53, 3.71, 6.75], [-1.28, -0.0, 8.69], [-1.27, 2.46, 8.72], [-3.43, 3.69, 8.75], [-3.43, 1.24, 8.75], [-4.19, 2.46, 10.77], [-4.2, 0.0, 10.75], [-2.03, 1.23, 10.75], [-2.03, 3.69, 10.75], [-2.8, 0.01, 12.75], [-2.79, 2.47, 12.76], [-0.64, 3.69, 12.78], [-0.65, 1.23, 12.78], [-1.39, 2.46, 14.87], [-1.41, 0.01, 14.82], [-3.56, 1.24, 14.74], [-3.55, 3.69, 14.78], [-4.32, -0.04, 16.66], [-4.3, 2.52, 16.86], [-2.12, 3.72, 16.83], [-2.18, 1.22, 16.83], [-2.67, 7.39, 6.8], [-2.69, 4.93, 6.72], [-0.53, 6.14, 6.74], [-0.53, 8.64, 6.75], [-1.28, 4.93, 8.69], [-1.27, 7.39, 8.72], [-3.43, -1.24, 8.75], [-3.43, 6.16, 8.75], [-4.19, 7.39, 10.77], [-4.2, 4.93, 10.75], [-2.03, 6.16, 10.75], [-2.03, 8.62, 10.75], [-2.81, 4.93, 12.73], [-2.8, 7.39, 12.75], [-0.64, 8.62, 12.78], [-0.64, 6.16, 12.77], [-1.38, 7.42, 14.83], [-1.39, 4.92, 14.78], [-3.58, 6.14, 14.7], [-3.53, -1.25, 14.72], [-4.33, 4.89, 16.7], [-4.31, 7.35, 16.75], [-2.17, 8.57, 16.82], [-2.24, 6.13, 16.69], [-6.99, -2.46, 6.8], [-7.01, 4.93, 6.72], [-4.85, 6.14, 6.74], [-4.85, -1.21, 6.75], [-5.61, 4.93, 8.69], [-5.59, -2.46, 8.72], [-7.75, -1.24, 8.75], [-7.75, -3.69, 8.75], [-8.51, -2.46, 10.77], [-8.52, 4.93, 10.75], [-6.35, 6.16, 10.75], [-6.35, -1.23, 10.75], [-7.14, 4.92, 12.74], [-7.13, -2.46, 12.76], [-4.97, -1.23, 12.76], [-4.98, 6.16, 12.74], [-5.71, -2.43, 14.79], [-5.72, 4.9, 14.74], [-7.9, -3.72, 14.75], [-7.89, -1.24, 14.78], [-0.03, 9.83, 16.83], [-8.6, -2.49, 16.85], [-6.44, -1.29, 16.82], [-6.43, 6.14, 16.65], [-6.99, 2.46, 6.8], [-7.01, 0.0, 6.72], [-4.85, 1.22, 6.74], [-4.85, 3.71, 6.75], [-5.61, -0.0, 8.69], [-5.59, 2.46, 8.72], [-7.75, 3.69, 8.75], [-7.75, 1.24, 8.75], [-8.51, 2.46, 10.77], [-8.52, 0.0, 10.75], [-6.35, 1.23, 10.75], [-6.35, 3.69, 10.75], [-7.14, 0.0, 12.75], [-7.12, 2.47, 12.78], [-4.96, 3.69, 12.76], [-4.97, 1.24, 12.77], [-5.71, 2.46, 14.87], [-5.76, 0.01, 14.76], [-7.9, 1.23, 14.8], [-7.89, 3.7, 14.8], [-8.61, -0.04, 16.8], [-0.0, 7.34, 16.85], [-6.5, 3.72, 16.82], [-6.43, 1.24, 16.84], [-1.4, 5.9, 29.12], [-5.65, 3.48, 28.98], [-0.04, 8.41, 28.98], [-7.17, 0.91, 28.98], [-1.4, -0.66, 28.11], [-7.17, 2.63, 26.88], [-2.82, 5.11, 26.78], [-8.63, 0.17, 26.78], [-1.4, 7.54, 26.77], [-1.4, 5.92, 25.61], [-1.4, -0.66, 24.49], [-8.61, 1.81, 24.49], [-2.84, 6.74, 24.49], [-7.17, 4.27, 24.49], [-7.17, 2.63, 23.33], [-1.41, 5.91, 22.2], [-5.73, 3.45, 22.17], [-8.6, 3.45, 22.18], [-7.18, 0.99, 22.17], [-1.39, -0.66, 20.97], [-7.15, 2.61, 19.79], [-2.84, 5.09, 19.9], [-8.59, 0.15, 19.88], [-1.37, 7.57, 19.92], [-1.4, 5.94, 18.79], [-4.29, 0.97, 29.12], [-8.53, -1.45, 28.98], [-2.92, 3.49, 28.98], [-1.41, 0.91, 28.98], [-4.29, 4.27, 28.11], [-1.4, 2.63, 26.88], [-5.71, 0.18, 26.78], [-2.86, 0.17, 26.78], [-4.28, 2.61, 26.77], [-4.28, 0.99, 25.61], [-4.28, 4.27, 24.49], [-2.84, 1.81, 24.49], [-5.73, 1.81, 24.49], [-1.4, 4.27, 24.49], [-1.4, 2.63, 23.33], [-4.29, 0.99, 22.19], [-8.62, -1.47, 22.18], [-2.84, 3.45, 22.17], [-1.39, 0.99, 22.18], [-4.28, 4.27, 20.95], [-1.43, 2.61, 19.78], [-5.74, 0.15, 19.92], [-2.84, 0.15, 19.92], [-4.27, 2.66, 19.88], [-4.29, 0.92, 18.79], [-7.17, -3.95, 29.12], [-2.76, -1.45, 28.98], [-5.8, -1.44, 28.98], [-4.29, 5.84, 28.98], [-7.17, -0.66, 28.11], [-4.29, -2.3, 26.88], [-8.59, -4.75, 26.78], [-5.75, 5.1, 26.78], [-7.17, -2.31, 26.77], [-7.17, -3.94, 25.61], [-7.17, -0.66, 24.49], [-5.72, -3.12, 24.49], [-8.61, -3.12, 24.49], [-4.28, -0.66, 24.49], [-4.29, -2.3, 23.33], [-7.17, -3.94, 22.2], [-2.84, -1.48, 22.18], [-5.72, -1.49, 22.18], [-4.28, 5.92, 22.17], [-7.19, -0.66, 20.96], [-4.29, -2.3, 19.82], [-8.62, -4.78, 19.88], [-5.72, 5.09, 19.89], [-7.19, -2.29, 19.9], [-7.17, -3.93, 18.8]], "relaxed_positions_A": [[-2.67, 2.46, 6.8], [-2.69, 0.0, 6.72], [-0.53, 1.22, 6.74], [-0.53, 3.71, 6.75], [-1.28, -0.0, 8.69], [-1.27, 2.46, 8.72], [-3.43, 3.69, 8.75], [-3.43, 1.24, 8.75], [-4.19, 2.46, 10.77], [-4.2, 0.0, 10.75], [-2.03, 1.23, 10.75], [-2.03, 3.69, 10.75], [-2.79, 0.01, 12.76], [-2.78, 2.47, 12.77], [-0.63, 3.69, 12.78], [-0.64, 1.23, 12.79], [-1.37, 2.46, 14.88], [-1.4, 0.0, 14.83], [-3.54, 1.25, 14.75], [-3.55, 3.69, 14.8], [-4.32, -0.0, 16.69], [-4.3, 2.51, 16.88], [-2.1, 3.72, 16.83], [-2.15, 1.25, 16.83], [-2.67, 7.39, 6.8], [-2.69, 4.93, 6.72], [-0.53, 6.14, 6.74], [-0.53, 8.64, 6.75], [-1.28, 4.93, 8.69], [-1.27, 7.39, 8.72], [-3.43, -1.24, 8.75], [-3.43, 6.16, 8.75], [-4.19, 7.39, 10.77], [-4.2, 4.93, 10.75], [-2.03, 6.16, 10.75], [-2.03, 8.62, 10.75], [-2.79, 4.93, 12.75], [-2.79, 7.39, 12.75], [-0.63, 8.63, 12.78], [-0.63, 6.16, 12.78], [-1.36, 7.42, 14.84], [-1.38, 4.93, 14.8], [-3.56, 6.15, 14.74], [-3.52, -1.24, 14.73], [-4.32, 4.91, 16.73], [-4.31, 7.38, 16.77], [-2.15, 8.58, 16.82], [-2.22, 6.15, 16.74], [-6.99, -2.46, 6.8], [-7.01, 4.93, 6.72], [-4.85, 6.14, 6.74], [-4.85, -1.21, 6.75], [-5.61, 4.93, 8.69], [-5.59, -2.46, 8.72], [-7.75, -1.24, 8.75], [-7.75, -3.69, 8.75], [-8.51, -2.46, 10.77], [-8.52, 4.93, 10.75], [-6.35, 6.16, 10.75], [-6.35, -1.23, 10.75], [-7.13, 4.93, 12.75], [-7.12, -2.46, 12.76], [-4.96, -1.23, 12.76], [-4.96, 6.16, 12.76], [-5.69, -2.43, 14.81], [-5.71, 4.91, 14.76], [-7.88, -3.71, 14.78], [-7.88, -1.24, 14.79], [-0.01, 9.85, 16.85], [-8.59, -2.48, 16.85], [-6.44, -1.27, 16.82], [-6.41, 6.14, 16.71], [-6.99, 2.46, 6.8], [-7.01, 0.0, 6.72], [-4.85, 1.22, 6.74], [-4.85, 3.71, 6.75], [-5.61, -0.0, 8.69], [-5.59, 2.46, 8.72], [-7.75, 3.69, 8.75], [-7.75, 1.24, 8.75], [-8.51, 2.46, 10.77], [-8.52, 0.0, 10.75], [-6.35, 1.23, 10.75], [-6.35, 3.69, 10.75], [-7.13, 0.0, 12.76], [-7.11, 2.47, 12.79], [-4.95, 3.69, 12.77], [-4.96, 1.24, 12.77], [-5.69, 2.46, 14.87], [-5.75, -0.0, 14.77], [-7.88, 1.23, 14.81], [-7.88, 3.7, 14.81], [-8.61, -0.01, 16.82], [-0.0, 7.35, 16.87], [-6.49, 3.71, 16.81], [-6.43, 1.24, 16.83], [-1.41, 5.89, 29.14], [-5.65, 3.46, 29.0], [-0.04, 8.4, 29.0], [-7.18, 0.9, 29.0], [-1.41, -0.67, 28.13], [-7.18, 2.62, 26.9], [-2.83, 5.1, 26.8], [-8.63, 0.16, 26.8], [-1.41, 7.53, 26.79], [-1.41, 5.91, 25.63], [-1.41, -0.67, 24.51], [-8.61, 1.8, 24.51], [-2.85, 6.73, 24.51], [-7.17, 4.26, 24.51], [-7.17, 2.62, 23.37], [-1.4, 5.9, 22.22], [-5.73, 3.43, 22.19], [-8.6, 3.44, 22.2], [-7.18, 0.97, 22.19], [-1.38, -0.66, 20.99], [-7.12, 2.6, 19.84], [-2.84, 5.07, 19.92], [-8.59, 0.14, 19.88], [-1.35, 7.56, 19.92], [-1.41, 5.94, 18.83], [-4.29, 0.96, 29.14], [-8.54, -1.46, 29.0], [-2.93, 3.48, 29.0], [-1.41, 0.9, 29.0], [-4.29, 4.26, 28.13], [-1.41, 2.62, 26.9], [-5.71, 0.17, 26.8], [-2.87, 0.16, 26.8], [-4.29, 2.6, 26.79], [-4.29, 0.98, 25.63], [-4.29, 4.26, 24.51], [-2.85, 1.8, 24.51], [-5.73, 1.8, 24.51], [-1.41, 4.26, 24.51], [-1.4, 2.62, 23.37], [-4.28, 0.97, 22.2], [-8.62, -1.49, 22.2], [-2.84, 3.44, 22.2], [-1.39, 0.98, 22.2], [-4.28, 4.24, 20.99], [-1.43, 2.6, 19.84], [-5.75, 0.12, 19.94], [-2.82, 0.12, 19.95], [-4.27, 2.64, 19.92], [-4.29, 0.87, 18.82], [-7.17, -3.96, 29.14], [-2.77, -1.46, 29.0], [-5.81, -1.45, 29.0], [-4.3, 5.83, 29.0], [-7.18, -0.67, 28.13], [-4.29, -2.31, 26.9], [-8.6, -4.76, 26.8], [-5.75, 5.09, 26.8], [-7.17, -2.32, 26.79], [-7.17, -3.95, 25.63], [-7.17, -0.67, 24.51], [-5.73, -3.13, 24.51], [-8.62, -3.13, 24.51], [-4.29, -0.67, 24.51], [-4.29, -2.31, 23.37], [-7.17, -3.95, 22.22], [-2.83, -1.5, 22.21], [-5.73, -1.5, 22.2], [-4.28, 5.89, 22.2], [-7.19, -0.66, 20.98], [-4.28, -2.33, 19.88], [-8.61, -4.79, 19.9], [-5.71, 5.07, 19.91], [-7.21, -2.3, 19.91], [-7.15, -3.94, 18.85]], "largest_force_eV_per_A": 0.02}, "run_times": ["structure search with the learned potential PET-MAD and D3 (171 atoms): 268 s on 16 vCPUs (AMD EPYC).", "r²SCAN+rVV10 relaxation of a slab in our DFT code, 3 runs (75 to 171 atoms): 46 to 422 s each on 16 vCPUs (AMD EPYC, Intel Xeon).", "r²SCAN+rVV10 single point of a slab in our DFT code, 3 runs (75 to 171 atoms): 79 to 665 s each on 16 vCPUs (AMD EPYC, Intel Xeon)."]}